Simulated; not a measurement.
{"formula": "RaRhIrO6", "space_group": "P312", "property": "band gap", "method": {"name": "HSE06, without phonons or spin–orbit coupling, but for the values that name the coupling", "program": "dft", "known_error": "In our tests on 13 compounds of Ru, Rh or Os without moments, to which it gave under 2.3 eV, HSE06's gap was always wider than the measured one, by 0.35 eV on average."}, "notes": ["HSE06's band edges were sought on its k-mesh, at points where the ground state's bands lie at or near their edges, and where its own levels pointed to a narrower gap. So a place that symmetry doesn't fix is usually taken from those bands, and is only rough.", "The change that spin–orbit coupling makes to the gap is from HSE06 made self-consistent with it.", "Coordinates of k are in the reciprocal axes of the conventional cell.", "The remaining notes are on the crystal's structure and ground state.", "Nearly all the compounds of Ra from which the hull is built are copies of like elements' compounds, so a missing competing phase is likelier than usual."], "caution": "Some of these results are doubtful; see the notes after them.", "values": {"band_gap_eV": 0.26, "gap_type": "indirect", "valence_top_at": "near k = (0.33, 0.33, 0.07)", "conduction_bottom_at": "near k = (0, 0, 0.3)", "least_direct_gap_eV": 0.63, "least_direct_gap_at": "near k = (0, 0, 0.3)", "band_gap_with_spin_orbit_eV": 0.0}, "structure": {"cell": {"a": 5.286, "c": 5.738}, "sites": [["Ra", "1a", 0, 0, 0], ["Rh", "1d", "1/3", "2/3", 0.5], ["Ir", "1f", "2/3", "1/3", 0.5], ["O", "6l", 0.4005, 0.005, 0.6885]], "relaxed_in": "r²SCAN", "starting_structure": "a guess, made by putting other elements into another crystal's structure, with its cell estimated from like compounds, by learned potentials and a fit to DFT's volumes"}, "ground_state": {"method": "r²SCAN", "program": "dft", "energy_above_hull_meV_per_atom": 31, "band_gap_eV": 0.0, "band_gap_with_spin_orbit_eV": 0.0, "magnetic_order": "none"}, "notes_on_the_results": {"notes": ["With the coupling, any gap is under 0.05 eV."]}, "run_times": {"this_property": ["HSE06 single point with band energies, 2 runs (9 atoms, 5×5×5 k-mesh): 61 s (bands at 5 k-points) and 62 s (bands at 9 k-points) on 16 vCPUs (Intel Xeon).", "HSE06 single point (9 atoms, 5×5×5 k-mesh): 28 s on 16 vCPUs (Intel Xeon).", "HSE06+SOC single point with band energies (9 atoms, 5×5×5 k-mesh, bands at 2 k-points): 50 min on 32 vCPUs (Intel Xeon).", "Together these used 27 vCPU-hours."]}}